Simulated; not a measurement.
{"title": "HF breaking the last Ge–Ge back bond of (*Ge)GeBr₃, on Ge(111), with one H on each top Ge atom", "sort": "cleavage of the last back bond", "process": "chemical etching, by neutral molecules or atoms in a vacuum, with no ions, light or solvent", "equation": "(*Ge)GeBr₃ + HF(g) → *GeH + GeBr₃F(g)", "notation": "A star marks an atom that is bound to the rest of the solid, a dot a dangling bond, and (g) one molecule or atom in the gas.", "surface": "Ge(111), with one H on each top Ge atom. In place of one H, a further Ge atom with Br, Br and Br was bound to the surface.", "molecules": ["HF, hydrogen fluoride"], "series": [{"series": "A molecule breaks one of a surface atom's bonds (the proton's relay: none; the surface: Ge(111), with one H on each top Ge atom; the site: 1; the bond: to *Ge (a back bond); the atom's end groups: Br₃; the atom's bonds to the solid: 1; the added atom: Ge)", "what_changes": "the etchant", "here": "HF"}, {"series": "A molecule breaks one of a surface atom's bonds (the etchant: HF; the surface: Ge(111), with one H on each top Ge atom; the site: 1; the bond: to *Ge (a back bond); the atom's end groups: Br₃; the atom's bonds to the solid: 1; the added atom: Ge)", "what_changes": "the proton's relay", "here": "none"}, {"series": "A molecule breaks one of a surface atom's bonds (the etchant: HF; the proton's relay: none; the surface: Ge(111), with one H on each top Ge atom; the site: 1; the bond: to *Ge (a back bond); the atom's bonds to the solid: 1; the added atom: Ge)", "what_changes": "the atom's end groups", "here": "Br₃"}], "method": {"slab": "The slab was cut from the bulk crystal, with 3 bilayers and an H-capped back. The lowest bilayer and its H are held. For this record DFT relaxed all but the 27 held atoms of the slab's 75 (Ge₅₅H₁₇Br₃), in a periodic cell of 12.00 by 12.00 Å at 120° (1.25 nm²) that is 27.5 Å high. The cell's sides and the held atoms' places were set beforehand, with our DFT code, another plane-wave PAW code.", "dft": "Plane-wave PAW DFT in VASP 6.6.1, with a cutoff of 500 eV, a 2×2 mesh of k-points shifted from Γ by 0.5 and 0.5 of a step, Gaussian smearing of 0.01 eV and a dipole correction. Each gas is one molecule in a box, at the same cutoff. The PAW datasets are VASP's Br_GW, F_GW_new, Ge_GW, Ge_d and H_GW, whose projectors are applied in real space on slabs. Of an element's two, the one with the d shell as valence is for its atoms in the bonds that the search named, those that leave, those bound to N, O or F before the step, and a gas's. Structures were converged on r²SCAN+rVV10's own forces, to 0.045 eV/Å unless a doubt says otherwise, by our optimiser, in which a learned potential only chooses the next point. Each energy is then a single point from a fresh start, with its total moment held at a whole number. Where a closed shell on a slab had orbitals that polarise easily, or a narrow gap, a start with opposed moments was tried too, and a triplet if that won, if the gap was narrow or, in r²SCAN+rVV10, if one atom had filled and empty levels close together. A molecule with a small gap was tried at other total moments. Other methods began from r²SCAN+rVV10's moments, and on a slab kept an open shell's total. The lowest state is given, and that search can miss a lower one. The values in HSE06-D3(BJ), rev-vdW-DF2 and RPBE are such single points on r²SCAN+rVV10's structures, and not those methods' own minima or saddles. RPBE has no dispersion term, so can put a state that dispersion binds, as it does a large adsorbed molecule, far too high. Short launches in RPBE start each run, seed its spins, and print the charges of r²SCAN+rVV10's orbitals, which they then hold still. Their energies and forces, of which VASP can warn, aren't used. HSE06's exact exchange is on VASP's coarser grid (PRECFOCK = Fast), which by an estimate puts about 1% of such cases off by 0.02 to 0.05 eV, or over 10% of a small value.", "search": "Paths were searched with the potential PET-MAD (PET-MAD-S 1.6, learned from r²SCAN without spin), with D3(BJ) added. From 1 choice of reacting atoms it relaxed 104 poses with the bonds half made, tried to climb from 10 of them to saddles, and drove the bonds from 10 other starts, and found 8 paths, repeats included. 3 of the lowest paths were then tried in DFT. The record gives one that runs downhill from the gas if there is one, and otherwise the lowest, preferring those without side reactions. Each saddle has a negative curvature in DFT, and was followed down on both sides. A lower path, or another reaction altogether, may exist. Any barrier between the gas and the path's start wasn't searched for in DFT. Beside those counts, a second search from 28 new starts, with another learned potential, offered DFT one further path. The lowest product was also sought by a second search, from new starts.", "clusters": "A value “on a cluster” is the slab's in HSE06-D3(BJ), plus the named method's less HSE06-D3(BJ)'s on H10Br3FGe5, which is cut from each structure around the reacting atoms, with H on its 9 cut bonds. A gas is its own cluster. Those runs are PySCF's, all-electron and scalar-relativistic (X2C), with density fitting and no counterpoise correction. The functionals are in x2c-TZVPPall with added diffuse functions, and the VV10 and rVV10 terms are evaluated on densities that were converged without them. Whatever the cluster leaves out, such as most of a molecule's binding by dispersion, stays the hybrid's. As a test of the cut, the change from r²SCAN+rVV10 to HSE06-D3(BJ) in the barrier differs by 0.03 eV between cluster and slab, or 1% of that value. In six steps of deposition, ωB97M-V's values on a cluster lay a mean 0.07 eV (6%) from its values on the whole slab in our DFT code, mostly binding more, and 0.19 eV (25%) for one adsorption.", "zero_point_terms": "They are harmonic, from the vibrations of 10 atoms at and around the reacting bonds, with all the others held. DFT's are from central differences of 0.03 Å, which soften the turning of an X–H, so that a free H₂'s or HF's reads up to about 200i cm⁻¹. "}, "known_errors": ["Where 17 saddles from the same search were set against experiments, mostly for small molecules on silicon and metals, r²SCAN+rVV10's energy from the gas was off by 0.38 eV on average (70% of their mean size), and too low in 16. Against seven measured activation energies of eliminations from silanes, halodisilanes and germanes in the gas, r²SCAN+rVV10 with zero-point terms was off by 0.18 eV on average (8%), and missed our mark on the changes between like reactions (0.28 eV off, or about 100% of their mean size). On those molecules ωB97M-V (7%) and CCSD(T) (5%) met our marks. The highest step of one atom's removal didn't predict the measured activation energies of eight whole etches of Si and SiO₂, and missed our mark. Three of those, all by halogens or their atoms, had a stage for which no path to a stable product was found, and the other five were off by 0.8 eV on average (about 80%). These checks, and any counts of repeated searches, are from calculations in our DFT code, another code. The quickest 26 of 28 steps that were searched afresh in both codes had the same sort of outcome, though in one a search found only a part of the path. Their r²SCAN+rVV10 barriers and other energies differed by a mean 0.018 eV (under 2%), and by at most 0.05 eV but for two reaction energies (0.13 and 0.28 eV), whose searches probably found different products. The other 2 weren't compared.", "In a random 44 steps with a whole barrier, a harder search from another seed moved that by a mean 0.04 eV (3%), and lowered no highest saddle by over 0.05 eV, but in two it found only a barrier 0.3 or 0.5 eV (5 or 48%) higher. Of eight with a partial or stray path, it lowered one by 1.05 eV (75% of those barriers' mean). Of 11 with no barrier, it gave a saddle in one. ", "Energies are electronic ones, extrapolated to no smearing, with no zero-point, thermal or entropy terms and no spin–orbit coupling. They hold for this slab and coverage, and the slab's size wasn't varied for this case."], "doubts": ["Some of these results are doubtful; see the notes after them."], "reacting_bonds": {"mechanism_searched": "The reacting Ge atom gains F, and the Ge atom from which it parts gains H.", "site_and_mechanism": "directly", "bonds_to_form": ["Ge72–F76", "Ge46–H77"], "bonds_to_break": ["F76–H77", "Ge72–Ge46"]}, "outcome": "One saddle was found on the path.", "values": [{"quantity": "barrier", "definition": "The energy of the saddle less that of the path's start.", "eV": {"r²SCAN+rVV10": 2.27, "HSE06-D3(BJ)": 2.55, "rev-vdW-DF2": 2.17, "RPBE": 2.21, "ωB97M-V on a cluster": 2.62}, "agreement": "The slab's 3 methods with dispersion span 0.38 eV, or 17% of r²SCAN+rVV10's value.", "zero_point_term_to_add_eV": {"r²SCAN+rVV10": -0.14}}, {"quantity": "saddle's energy from the gas", "definition": "The energy of the saddle less that of the reactants apart. It's negative where the saddle lies below the gas's level.", "eV": {"r²SCAN+rVV10": 1.99, "HSE06-D3(BJ)": 2.31, "rev-vdW-DF2": 1.91, "RPBE": 2.16, "ωB97M-V on a cluster": 2.4}, "agreement": "The slab's 3 methods with dispersion agree on the sign, and span 0.40 eV, or 20% of r²SCAN+rVV10's value. RPBE, without dispersion, has the same sign as r²SCAN+rVV10.", "zero_point_term_to_add_eV": {"r²SCAN+rVV10": -0.1}}, {"quantity": "reverse barrier", "definition": "The energy of the saddle less that of the path's end.", "eV": {"r²SCAN+rVV10": 1.77, "HSE06-D3(BJ)": 1.81, "rev-vdW-DF2": 1.55, "RPBE": 2.02, "ωB97M-V on a cluster": 2.1}, "agreement": "The slab's 3 methods with dispersion span 0.26 eV, or 15% of r²SCAN+rVV10's value.", "zero_point_term_to_add_eV": {"r²SCAN+rVV10": -0.1}}, {"quantity": "adsorption energy", "definition": "The energy of the path's start less that of the reactants apart. It's negative where the gas binds, before it reacts. Only places near the reacting sites were searched.", "eV": {"r²SCAN+rVV10": -0.28, "HSE06-D3(BJ)": -0.24, "rev-vdW-DF2": -0.26, "RPBE": -0.05, "ωB97M-V on a cluster": -0.22}, "agreement": "The slab's 3 methods with dispersion agree on the sign, and span 0.04 eV, or 14% of r²SCAN+rVV10's value. RPBE, without dispersion, has the same sign as r²SCAN+rVV10.", "zero_point_term_to_add_eV": {"r²SCAN+rVV10": 0.04}}, {"quantity": "reaction energy", "definition": "The energy of the products apart less that of the reactants apart. It's negative where the step releases energy. The surface after was relaxed from this path's end, and may not be in its lowest form.", "eV": {"r²SCAN+rVV10": 0.52, "HSE06-D3(BJ)": 0.95, "rev-vdW-DF2": 0.66, "RPBE": -0.09, "ωB97M-V on a cluster": 0.71}, "agreement": "The slab's 3 methods with dispersion agree on the sign, and span 0.43 eV, or 83% of r²SCAN+rVV10's value. RPBE, without dispersion, has the opposite sign to r²SCAN+rVV10.", "zero_point_term_to_add_eV": {"r²SCAN+rVV10": 0.0}}, {"quantity": "reaction energy before anything leaves", "definition": "The energy of the path's end less that of the reactants apart.", "eV": {"r²SCAN+rVV10": 0.21, "HSE06-D3(BJ)": 0.5, "rev-vdW-DF2": 0.36, "RPBE": 0.13, "ωB97M-V on a cluster": 0.29}, "agreement": "The slab's 3 methods with dispersion agree on the sign, and span 0.29 eV, or 138% of r²SCAN+rVV10's value. RPBE, without dispersion, has the same sign as r²SCAN+rVV10.", "zero_point_term_to_add_eV": {"r²SCAN+rVV10": 0.01}}, {"quantity": "desorption energy of what leaves", "definition": "The energy of the products apart less that of the path's end. It includes the surface's relaxation afterwards, and no barrier to it was searched for.", "eV": {"r²SCAN+rVV10": 0.3, "HSE06-D3(BJ)": 0.45, "rev-vdW-DF2": 0.3, "RPBE": -0.23, "ωB97M-V on a cluster": 0.41}, "agreement": "The slab's 3 methods with dispersion agree on the sign, and span 0.15 eV, or 50% of r²SCAN+rVV10's value. RPBE, without dispersion, has the opposite sign to r²SCAN+rVV10.", "zero_point_term_to_add_eV": {"r²SCAN+rVV10": -0.01}}], "rate_constants": {"about": "log₁₀ of rates in s⁻¹ over one saddle at one site, by harmonic transition-state theory. Each takes its method's energies, and r²SCAN+rVV10's quantum vibrations of the atoms that the zero-point terms cover, with those under 50 cm⁻¹ raised to that. The spread is that of the methods with dispersion. It isn't the whole error, since tunnelling, other paths, anharmonic motion and the other atoms' entropy are left out. None is given where a barrier is too low for the theory, or from a molecule that the method binds by under 3kT. They haven't been checked against measurements, and aren't rates of growth or etching.", "tables": [{"of": "From the gas over the saddle. It's for a free site and an ideal gas at 1 Torr, and holds while adsorbed molecules mostly desorb again. None is given where they would mostly fill the site.", "rates": [{"celsius": 25, "log10_per_second": {"r²SCAN+rVV10": -29.1, "HSE06-D3(BJ)": -34.5, "rev-vdW-DF2": -27.9, "RPBE": -31.9, "ωB97M-V on a cluster": -36.0}, "spread_in_decades": 8.1}, {"celsius": 250, "log10_per_second": {"r²SCAN+rVV10": -15.4, "HSE06-D3(BJ)": -18.5, "rev-vdW-DF2": -14.7, "RPBE": -17.0, "ωB97M-V on a cluster": -19.3}, "spread_in_decades": 4.6}, {"celsius": 600, "log10_per_second": {"r²SCAN+rVV10": -8.0, "HSE06-D3(BJ)": -9.8, "rev-vdW-DF2": -7.6, "RPBE": -9.0, "ωB97M-V on a cluster": -10.3}, "spread_in_decades": 2.7}]}, {"of": "From the path's start over the saddle. The molecule can desorb instead, so this doesn't rank gases by how readily they react.", "rates": [{"celsius": 25, "log10_per_second": {"r²SCAN+rVV10": -24.4, "HSE06-D3(BJ)": -29.0, "rev-vdW-DF2": -22.6, "RPBE": null, "ωB97M-V on a cluster": -30.2}, "spread_in_decades": 7.6}, {"celsius": 250, "log10_per_second": {"r²SCAN+rVV10": -8.9, "HSE06-D3(BJ)": -11.6, "rev-vdW-DF2": -7.9, "RPBE": null, "ωB97M-V on a cluster": -12.3}, "spread_in_decades": 4.4}, {"celsius": 600, "log10_per_second": {"r²SCAN+rVV10": -0.7, "HSE06-D3(BJ)": null, "rev-vdW-DF2": null, "RPBE": null, "ωB97M-V on a cluster": null}}]}, {"of": "Backwards from the path's end over the saddle. The molecule can desorb instead, so this doesn't rank gases by how readily they react.", "rates": [{"celsius": 25, "log10_per_second": {"r²SCAN+rVV10": -15.5, "HSE06-D3(BJ)": -16.1, "rev-vdW-DF2": -11.7, "RPBE": null, "ωB97M-V on a cluster": -21.1}, "spread_in_decades": 9.4}, {"celsius": 250, "log10_per_second": {"r²SCAN+rVV10": -3.2, "HSE06-D3(BJ)": -3.5, "rev-vdW-DF2": -1.0, "RPBE": null, "ωB97M-V on a cluster": -6.4}, "spread_in_decades": 5.4}, {"celsius": 600, "log10_per_second": {"r²SCAN+rVV10": 3.4, "HSE06-D3(BJ)": 3.2, "rev-vdW-DF2": 4.7, "RPBE": null, "ωB97M-V on a cluster": 1.5}, "spread_in_decades": 3.2}]}]}, "notes": ["A separate search over sites and conformers found no product of this equation alone that lies more than 0.05 eV below this path's."], "states": {"about": "All of these are r²SCAN+rVV10's, unless a key names another method. An atom's number is its place in the cell, and a bonded neighbour is any atom within about 1.3 times the sum of the covalent radii, which at a saddle can be a mere contact. Energies count from the surface before the step, with any arriving gas far away. An imaginary wavenumber is from DFT's curvature along a direction that the optimiser's model gave, so its size is roughly a lower limit. Stiff vibrations are the harmonic ones above 1300 cm⁻¹, of the atoms around the reacting bonds alone. A slab's gap and edges are those of the whole thin slab at its k-points, surface states and underside included, so they aren't the material's own. Those points omit Γ, so they can overstate even the slab's gap, and serve only to compare states. Where a molecule has no bound empty level, its LUMO is a state of its box. The dipole is the whole cell's, and is positive where its positive end is on top. Bader's charges are left out where their basins were doubtful, and on a slab with covalent bonds between like atoms, where their signs can mislead. Hirshfeld's are on another scale, and are usually several times smaller. ", "in_order": [{"state": "the surface before the step", "is": "a minimum", "lengths_Å": {"Ge72–Ge46": 2.46}, "bonded_neighbours_Å": {"Ge46": "Ge40 2.45, Ge39 2.45, Ge37 2.45, Ge72 2.46", "Ge72": "Br75 2.32, Br73 2.32, Br74 2.32, Ge46 2.46"}, "hirshfeld_charges_e": {"Ge46": 0.01, "Ge72": 0.24}, "gap_eV": {"r²SCAN+rVV10": 1.49, "HSE06-D3(BJ)": 1.82}, "band_edges_from_the_vacuum_eV": {"r²SCAN+rVV10": {"highest_filled": -5.28, "lowest_empty": -3.79}, "HSE06-D3(BJ)": {"highest_filled": -5.46, "lowest_empty": -3.64}}, "dipole_e_Å": -0.41}, {"state": "the arriving gas", "is": "a molecule of HF", "lengths_Å": {"F76–H77": 0.92}, "stiff_vibrations_per_cm": [4055], "bonded_neighbours_Å": {"F76": "H77 0.92", "H77": "F76 0.92"}, "hirshfeld_charges_e": {"F76": -0.22, "H77": 0.22}, "homo_lumo_gap_eV": {"r²SCAN+rVV10": 9.72, "HSE06-D3(BJ)": 10.73}}, {"state": "the path's start", "is": "a minimum", "energy_eV": -0.28, "lengths_Å": {"Ge72–F76": 4.11, "Ge46–H77": 4.62, "F76–H77": 0.93, "Ge72–Ge46": 2.47}, "stiff_vibrations_per_cm": [3755], "bonded_neighbours_Å": {"Ge46": "Ge40 2.45, Ge39 2.45, Ge37 2.45, Ge72 2.47", "Ge72": "Br75 2.32, Br74 2.32, Br73 2.36, Ge46 2.47", "F76": "H77 0.93", "H77": "F76 0.93"}, "hirshfeld_charges_e": {"Ge46": 0.01, "Ge72": 0.24, "F76": -0.2, "H77": 0.13}, "gap_eV": {"r²SCAN+rVV10": 1.44, "HSE06-D3(BJ)": 1.81}, "dipole_e_Å": -0.41}, {"state": "the saddle", "is": "a saddle", "energy_eV": 1.99, "lengths_Å": {"Ge72–F76": 2.01, "Ge46–H77": 1.77, "F76–H77": 1.34, "Ge72–Ge46": 2.97}, "angles_deg": {"H77–F76–Ge72": 62, "Ge46–Ge72–F76": 74, "F76–H77–Ge46": 171, "Ge72–Ge46–H77": 35}, "imaginary_wavenumber_per_cm": 1037, "bonded_neighbours_Å": {"Ge46": "H77 1.77, Ge39 2.45, Ge37 2.45, Ge40 2.48, Ge72 2.97", "Ge72": "H77 1.82, F76 2.01, Br74 2.30, Br73 2.30, Br75 2.37, Ge46 2.97", "F76": "Ge72 2.01", "H77": "Ge46 1.77, Ge72 1.82"}, "hirshfeld_charges_e": {"Ge46": 0.04, "Ge72": 0.33, "F76": -0.2, "H77": 0.0}, "gap_eV": {"r²SCAN+rVV10": 0.83, "HSE06-D3(BJ)": 1.23}, "dipole_e_Å": -0.47}, {"state": "the path's end", "is": "a minimum", "energy_eV": 0.21, "lengths_Å": {"Ge72–F76": 1.73, "Ge46–H77": 1.54, "F76–H77": 2.76, "Ge72–Ge46": 4.4}, "stiff_vibrations_per_cm": [2071], "bonded_neighbours_Å": {"Ge46": "H77 1.54, Ge37 2.43, Ge40 2.44, Ge39 2.44", "Ge72": "F76 1.73, Br75 2.26, Br74 2.26, Br73 2.27", "F76": "Ge72 1.73", "H77": "Ge46 1.54"}, "hirshfeld_charges_e": {"Ge46": 0.04, "Ge72": 0.41, "F76": -0.19, "H77": -0.08}, "gap_eV": {"r²SCAN+rVV10": 0.88, "HSE06-D3(BJ)": 1.38}, "dipole_e_Å": 0.18}, {"state": "the surface after the step", "is": "a minimum", "lengths_Å": {"Ge46–H77": 1.54}, "stiff_vibrations_per_cm": [2037], "bonded_neighbours_Å": {"Ge46": "H77 1.54, Ge39 2.44, Ge40 2.44, Ge37 2.44", "H77": "Ge46 1.54"}, "hirshfeld_charges_e": {"Ge46": 0.05, "H77": -0.06}, "gap_eV": {"r²SCAN+rVV10": 1.49, "HSE06-D3(BJ)": 1.82}, "band_edges_from_the_vacuum_eV": {"r²SCAN+rVV10": {"highest_filled": -4.69, "lowest_empty": -3.2}, "HSE06-D3(BJ)": {"highest_filled": -4.87, "lowest_empty": -3.05}}, "dipole_e_Å": 0.0}, {"state": "the leaving gas", "is": "a molecule of GeBr₃F", "lengths_Å": {"Ge72–F76": 1.72}, "bonded_neighbours_Å": {"Ge72": "F76 1.72, Br75 2.26, Br74 2.26, Br73 2.26", "F76": "Ge72 1.72"}, "hirshfeld_charges_e": {"Ge72": 0.41, "F76": -0.23}, "homo_lumo_gap_eV": {"r²SCAN+rVV10": 4.38, "HSE06-D3(BJ)": 5.29}}]}, "structures": {"about": "Positions in Å of the reacting groups and the atoms that hold them, with the vacuum along +z. The minima and saddles are r²SCAN+rVV10's. The slab is periodic in its plane, so two bonded atoms may be printed a cell apart.", "the path's start": "Ge37 1.98 8.10 14.08; Ge39 4.01 4.58 14.09; Ge40 6.05 8.10 14.11; Ge46 4.01 6.93 14.78; Ge72 3.97 6.96 17.25; Br73 5.92 6.02 18.20; Br74 3.89 9.07 18.18; Br75 2.23 5.77 18.20; F76 7.55 8.89 17.82; H77 7.07 8.12 18.04", "the saddle": "Ge37 1.98 8.10 14.13; Ge39 4.01 4.57 14.13; Ge40 6.04 8.10 14.02; Ge46 4.01 6.92 14.82; Ge72 4.07 6.96 17.79; Br73 5.36 5.47 18.96; Br74 3.41 8.85 18.91; Br75 2.02 5.77 17.71; F76 5.74 7.92 17.20; H77 4.92 7.44 16.25", "the path's end": "Ge37 2.00 8.08 14.03; Ge39 4.00 4.61 14.08; Ge40 6.01 8.08 14.07; Ge46 4.00 6.93 14.83; Ge72 5.21 6.13 18.98; Br73 6.46 5.42 20.72; Br74 4.83 8.36 19.07; Br75 3.31 4.92 18.75; F76 6.15 5.84 17.57; H77 3.94 6.98 16.36"}, "notes_on_the_results": {"doubts": ["Another proposed path, which might be lower, came to nothing in DFT. It reacted in another way first.", "One of the potential's lowest adsorbed complexes reacted as DFT relaxed it, by this step or another, so there may be a way with no barrier."]}, "run_times": ["relaxations with the learned potential PET-MAD and D3(BJ) (75 atoms): 41 s on 8 vCPUs (Intel Xeon).", "search for the step's paths with the learned potential PET-MAD and D3(BJ) (77 atoms): 976 s on 16 vCPUs (Intel Xeon).", "starts for a second search with the learned potential PET-MAD and D3(BJ) (77 atoms): 201 s on 8 vCPUs (AMD EPYC).", "searches for saddles and their ends with a learned potential, and not DFT (77 atoms): 53 s on one shared H100.", "single points on a second search's paths with the learned potential PET-MAD and D3(BJ) (77 atoms): 45 s on 4 vCPUs (AMD EPYC).", "search for the lowest product with the learned potential PET-MAD and D3(BJ) (77 atoms): 77 s on 16 vCPUs (AMD EPYC).", "first guesses at the step's saddles with the learned potential PET-MAD and D3(BJ) (77 atoms): 197 s on 16 vCPUs (AMD EPYC).", "relaxations with a learned potential, and not DFT (72 atoms): 26 s on one shared H100.", "checks of the proposed structures with the learned potential PET-MAD and D3(BJ) (77 atoms): 30 s on 8 vCPUs (AMD EPYC).", "single points of a molecule or a capped cluster in HSE06-D3(BJ), ωB97M-V, r²SCAN+rVV10, in a triple-zeta basis, in PySCF, 4 runs (17 to 19 atoms): 180 to 465 s each on 16 vCPUs (AMD EPYC, Intel Xeon).", "single points of a molecule or a capped cluster in HSE06-D3(BJ), ωB97M-V, r²SCAN+rVV10, in a triple-zeta basis, in PySCF, 3 runs (2 to 14 atoms): 10 to 60 s each on 8 vCPUs (AMD EPYC)."]}